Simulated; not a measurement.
{"formula": "BiCu3O2(SeO3)2Cl", "space_group": "Pmmn", "property": "the electronic permittivity and Born charges in a chosen functional, on the same structure", "method": {"name": "the electrons' response, starting from the crystal as relaxed in r²SCAN+rVV10", "program": "our DFT code", "settings": {"functional": "pbesol"}, "run_in": "PBEsol", "as_run": ["Our DFT code calculated the response to a field by perturbation theory in PBEsol, on the structure from r²SCAN+rVV10, in its magnetic order."], "by_quantity": ["birefringence: PBEsol, on the structure from r²SCAN+rVV10, of the electrons alone, at long wavelengths; in size", "electronic permittivity: PBEsol, on the structure from r²SCAN+rVV10", "refractive index: PBEsol, on the structure from r²SCAN+rVV10, of the electrons alone, at long wavelengths"], "in_general": "Perturbation theory in the chosen functional, with no U, gives the electrons' response to a uniform field, with local fields and exchange and correlation. The structure and magnetic order stay the ground state's, so a difference between functionals is the electrons' alone. Against about 20 crystals' measurements, the mean permittivity in PBEsol was typically 10% high, in r²SCAN 4% high and in HSE06 2% off, more at narrow gaps. Our DFT code, or in a repeat VASP, gives the permittivity and the Born charges, and our own scripts impose the crystal's symmetry and the charges' sum rule, and take square roots for the indices."}, "structure": {"origin_choice": 2, "cell": {"a": 6.296, "b": 9.625, "c": 7.19}, "sites": [["Bi", "2a", 0.25, 0.25, 0.2478], ["Cu", "2a", 0.25, 0.25, 0.7928], ["Cu", "4c", 0, 0, 0], ["Se", "4e", 0.25, 0.5565, 0.6053], ["Cl", "2b", 0.25, 0.75, 0.1437], ["O", "4e", 0.25, 0.1134, 0.9901], ["O", "4e", 0.25, 0.1184, 0.5863], ["O", "8g", 0.0391, 0.5823, 0.7521]], "relaxed_in": "r²SCAN+rVV10", "starting_structure": "a measured one from the Crystallography Open Database"}, "values": {"electronic_permittivity_in_PBEsol": 6.46, "refractive_index_in_PBEsol": 2.542, "birefringence_in_PBEsol": 0.37}, "notes_on_the_results": {"notes": ["Our DFT code calculated the response to a field by perturbation theory in PBEsol, on the structure from r²SCAN+rVV10, in its magnetic order.", "Electronic permittivity ε∞, with the ions held: 7.24 along a, 6.76 along b and 5.39 along c, with a mean of 6.46. Well below the gap and above the vibrations, the mean gives a refractive index of 2.542, and the birefringence is 0.370. Light that passes straight through the layers has indices of 2.599 and 2.691, which differ by 0.091.", "Born charges in e, as means over directions, with their range over an element's sites: Bi +4.91, Cu +1.56 to +1.57, Se +2.75, Cl −1.63, O −1.77 to −1.43."]}, "run_times": {"this_calculation": ["Our DFT code, PBEsol single point (30 atoms, 72 k-points, spin-polarised): 13 s on 16 vCPUs (AMD EPYC).", "Our DFT code, PBEsol DFPT permittivity and Born charges with their ground state (30 atoms, 72 k-points, 288-point k-mesh for the field's response in a reduced basis, spin-polarised): 9.3 min on 32 vCPUs (AMD EPYC).", "Together these used 5.0 vCPU-hours."]}}